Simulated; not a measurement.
{"formula": "MgMnF6", "space_group": "R-3", "property": "infrared spectrum", "method": {"name": "r²SCAN+U (U = 1.7 eV on Mn), from the harmonic vibrations at Γ and the Born charges, with those charges from Berry phases, and with the electronic permittivity in HSE06", "program": "dft", "known_error": "In our tests of r²SCAN on 200 measured infrared and Raman lines of 41 crystals, half of the frequencies were within 1.6% and nine in ten within 7%, soft ones worst, but no intensity was compared with a measurement; none of those tests was on a magnet."}, "notes": ["In our tests HSE06's electronic permittivity was 5% below the measured one in MnO, and 7 to 25% below PBEsol+U's in four oxides.", "By symmetry, the optical modes are 3Ag + 3Eg, seen in Raman spectra alone; and 4Au + 4Eu, seen in infrared spectra alone.", "Only a few kinds of bond are examined in naming a mode's motion, so it may also stretch others.", "The lines are at their harmonic, transverse frequencies. Stability away from Γ wasn't calculated. Intensities are areas, averaged over directions and for a mole of the formula as it's written. A relative one has the largest as 100, and is null where symmetry forbids the line. Brackets give the direction of the field that is absorbed. Only the main shares of the kinetic energy are given.", "The remaining notes are on the crystal's structure and ground state.", "In our tests on five chlorides and bromides, the gap in r²SCAN with a U was up to 1.5 eV too narrow. We have tested no fluoride, whose gap may be several eV too narrow.", "r²SCAN+U can choose the wrong magnetic order, or give one to a crystal that really has none."], "caution": "The crystal's structure or ground state is in some doubt; see the notes after the results.", "structure": {"cell": {"a": 4.965, "c": 13.161}, "sites": [["Mg", "3a", 0, 0, 0], ["Mn", "3b", 0, 0, 0.5], ["F", "18f", 0.0182, 0.3919, 0.2462]], "relaxed_in": "r²SCAN+U (U = 1.7 eV on Mn)", "starting_structure": "a calculated one from the Materials Project"}, "values": {"infrared_active_lines": 8, "strongest_line_cm-1": 612, "its_intensity_km_per_mol": 1200, "total_intensity_km_per_mol": 2862, "highest_polar_longitudinal_frequency_cm-1": 743, "lines": [{"frequency_cm-1": 127, "symmetry": "Eg", "relative_intensity": null, "raman_active": true, "kinetic_energy": "F 100%"}, {"frequency_cm-1": 192, "symmetry": "Ag", "relative_intensity": null, "raman_active": true, "kinetic_energy": "F 100%"}, {"frequency_cm-1": 214, "symmetry": "Eu (⊥ c)", "relative_intensity": 3, "raman_active": false, "kinetic_energy": "F 94%"}, {"frequency_cm-1": 233, "symmetry": "Au (∥ c)", "relative_intensity": 8, "raman_active": false, "kinetic_energy": "F 76%, Mg 24%"}, {"frequency_cm-1": 288, "symmetry": "Eu (⊥ c)", "relative_intensity": 31, "raman_active": false, "kinetic_energy": "F 44%, Mg 43%"}, {"frequency_cm-1": 297, "symmetry": "Au (∥ c)", "relative_intensity": 13, "raman_active": false, "kinetic_energy": "F 74%"}, {"frequency_cm-1": 311, "symmetry": "Ag", "relative_intensity": null, "raman_active": true, "kinetic_energy": "F 100%"}, {"frequency_cm-1": 324, "symmetry": "Eg", "relative_intensity": null, "raman_active": true, "kinetic_energy": "F 100%"}, {"frequency_cm-1": 405, "symmetry": "Au (∥ c)", "relative_intensity": 12, "raman_active": false, "kinetic_energy": "Mg 50%, F 33%, Mn 17%"}, {"frequency_cm-1": 410, "symmetry": "Eu (⊥ c)", "relative_intensity": 21, "raman_active": false, "kinetic_energy": "F 41%, Mg 39%, Mn 20%"}, {"frequency_cm-1": 529, "symmetry": "Eg", "relative_intensity": null, "raman_active": true, "kinetic_energy": "F 100%", "motion": "stretches Mn–F"}, {"frequency_cm-1": 612, "symmetry": "Eu (⊥ c)", "relative_intensity": 100, "raman_active": false, "kinetic_energy": "F 62%, Mn 38%", "motion": "stretches Mn–F"}, {"frequency_cm-1": 618, "symmetry": "Au (∥ c)", "relative_intensity": 50, "raman_active": false, "kinetic_energy": "F 59%, Mn 41%", "motion": "stretches Mn–F"}, {"frequency_cm-1": 649, "symmetry": "Ag", "relative_intensity": null, "raman_active": true, "kinetic_energy": "F 100%", "motion": "stretches Mn–F"}]}, "ground_state": {"method": "r²SCAN+U", "program": "dft", "energy_above_hull_meV_per_atom": 0, "magnetic_order": "ferromagnetic", "kind_of_order_is_decided_in_this_method": false}, "notes_on_the_results": {"notes": ["The Born charges, as means over directions and each element's atoms, are 2.50 for Mg, 3.63 for Mn and −1.02 for F. A line's dipole needn't follow from the mean Born charges, since their principal values run from −1.97 to −0.52 for F.", "The remaining notes are on the crystal's structure and ground state.", "The magnetic order is undecided, since the lowest states are too close to rank with confidence.", "The gap depends on the order: in r²SCAN+U and on the same k-points, another state, with opposed spins and no net moment, has a gap that is 0.13 eV wider."]}, "run_times": {"this_property": ["r²SCAN+U finite-difference Γ-point phonons with their ground state (8 atoms, 100 k-points, spin-polarised): 29 s on 16 vCPUs (AMD EPYC).", "r²SCAN+U single point with Berry-phase polarisation, 9 runs (8 atoms, 5×5×5 k-mesh, spin-polarised): 8 to 22 s each on 4 vCPUs (AMD EPYC), summing to 2.9 min.", "HSE06 single point (8 atoms, 3×3×3 k-mesh, spin-polarised): 8 s on 16 vCPUs (AMD EPYC).", "HSE06 DFPT permittivity and Born charges with their ground state (8 atoms, 3×3×3 k-mesh, further k-points of its own for the field's response, spin-polarised): 47 s on 16 vCPUs (AMD EPYC).", "Together these used 34 vCPU-minutes."]}}